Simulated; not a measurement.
{"formula": "Hf4BiAsP2", "space_group": "P-6m2", "property": "optical response and colour of a metal", "method": {"name": "r²SCAN", "program": "dft", "known_error": "In our tests on 21 metals, its reflectance near 633 nm missed the measured one by 4 percentage points in the median, but by 19 to 28 in copper, TiN and AuAl₂, and in an earlier test by 38 in VN."}, "notes": ["The spectrum is that of independent particles, without local fields or spin–orbit coupling. The free electrons' damping isn't calculated, but taken as 0.1 eV. The transitions between bands are smeared by 0.1 eV, and their lifetimes, which would smooth peaks and dips, are left out.", "A reflectance is a flat surface's at normal incidence, and the colour is that of its mirror reflection in daylight. They and ε are means over polarisations. The film is free-standing and has that mean ε, and the sunlight is AM1.5G. The sphere is far smaller than the wavelength, and a value for a range is a mean over photon energy.", "The lowest plasmon is taken as the first energy at which ε₁ rises through zero with an ε₂ under 2, or under 5 if that zero is sharp. The strongest peak of energy loss can lie far higher. Over 8 eV ε₁ often grazes zero, so the plasmon can be many eV wide, and another zero could have counted. Its energy hasn't been tested against measurement."], "values": {"unscreened_plasma_energy_of_free_electrons_eV": 2.47, "least_unscreened_plasma_energy_over_polarisations_eV": 1.84, "polarisation_of_plasmon_and_onset": "across c", "lowest_plasmon_eV": 19.08, "interband_onset_eV": null, "reflectance_percent": {"450 nm": 45, "550 nm": 46, "633 nm": 47, "650 nm": 48}, "permittivity_at_633_nm": {"ε1": 3.9, "ε2": 16}, "interband_ε2": {"0.5 eV": 60, "0.75 eV": 44, "1 eV": 35, "1.25 eV": 30, "1.5 eV": 25, "2 eV": 15, "3 eV": 15, "5 eV": 9.7}, "colour_CIELAB": {"L*": 74, "a*": -1, "b*": 0, "C*": 1}, "sunlight_absorbed_by_an_opaque_piece_percent": 47, "daylight_through_a_10_nm_film_percent": 27, "width_of_hyperbolic_range_eV": 0.0, "absorption_of_a_small_sphere_in_water_um2_per_um3": {"400 to 700 nm": 14, "700 to 1350 nm": 5.2}, "mean_interband_ε2_from_800_to_2500_nm": 37}, "structure": {"cell": {"a": 3.767, "c": 12.985}, "sites": [["Hf", "2g", 0, 0, 0.3678], ["Hf", "2h", "1/3", "2/3", 0.1584], ["Bi", "1a", 0, 0, 0], ["As", "1d", "1/3", "2/3", 0.5], ["P", "2i", "2/3", "1/3", 0.2612]], "relaxed_in": "r²SCAN", "starting_structure": "a calculated one from the Open Quantum Materials Database"}, "ground_state": {"method": "r²SCAN", "program": "dft", "energy_above_hull_meV_per_atom": 6, "magnetic_order": "none"}, "notes_on_the_results": {"notes": ["The free electrons' plasma energy is 2.47 eV (2.7 across c and 1.8 along c). The plasmon is given for light polarised across c, where the crystal conducts best. That polarisation's ε₁ first rises through zero at 0.47 eV, but with an ε₂ of 69 that is too damped to count as a plasmon. The lowest zero that is sharp, or has little loss, is the plasmon at 19.08 eV.", "For light polarised across c, the ε₂ of the transitions between bands is already over 1 at 0.3 eV, the lowest energy that is looked at, so no onset is given. A clear window, in which it stays under 1 just above the plasmon, is looked for only where the plasmon lies under 5 eV.", "The absorption of a small sphere of it in water has no strong, clear peak between 0.5 and 5 eV, but rises to 50 μm² per μm³ by 5 eV. The sphere's plasmon needs ε₁ near −3.5 and a small ε₂.", "From 2.97 eV to 3.62 eV, ε₁ is negative for one polarisation and positive for another, and that is the widest of several such stretches. But to count as hyperbolic it has to be larger in size than ε₂ in both, and no such range is 0.05 eV wide. Within that stretch it comes nearest at 3.20 eV, where ε is 6.2 + 12i across c and −2.9 + 16i along c."]}, "run_times": {"this_property": ["r²SCAN single point with independent-particle optics (8 atoms, 576 k-points, 140 bands, k·p interpolation between the k-points): 1.9 min on 4 vCPUs (AMD EPYC)."]}}